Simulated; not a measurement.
{"material": "amorphous SiO₂/largely crystalline HfO₂ with an oxide layer of 50% Ag and 50% Ba", "family": "dipole layers between amorphous silica and largely crystalline hafnia", "design": {"dopant": "Ag", "codopant": "Ba", "share": 50}, "added_cations_1e14_per_cm2": {"Ag": 3.63, "Ba": 3.63}, "method": "Learned potentials made this structure. NEP89 quenched the two films, and PET-MAD relaxed them, and then, with every mass set to 25 u, melted the middle of the stack at 5000 K, held it at 3200 K for 4.5 ps, cooled it to 1400 K in 9 ps and then to 100 K, and relaxed it. r²SCAN at 500 eV (PAW, Γ point, dipole correction) then relaxed it for up to 12 steps, towards 0.12 eV/Å. Atoms tagged 0 stayed where the potentials put them, and those tagged 2 moved as one body. The undoped stacks' and crystalline oxides' values were calculated beforehand in the DFT code, with the same PAW files. A threshold shift is the vacuum step of a blank, which is the same stack with a layer of HfO₂, less this stack's.", "check_against_measurements": "This method missed its check: for six elements, differences between mean shifts were 0.32 V off, where 0.25 was allowed and predicting no change gives 0.44. That supports a large change's direction, and not its size. The other quantities are unchecked. No measured shift was compared for Ag. No measured shift was compared for Ba.", "limits": "There is no silicon channel, gate metal or fixed charge, and the layer was put at the interface by hand. The potentials have no explicit long-range electrostatics. PET-MAD's energies favour large dipoles more than r²SCAN's do, so it probably exaggerates differences between layers. The slab's free faces can set its gap. The melt's height is fixed by an assumed volume for each oxide, which the added thickness mostly repeats.", "note": "This is one small glass. Its step scatters from glass to glass by 0.6 to 1.2 V, depending on the layer, so only the mean of many is a prediction. A state's shares are as the DFT code divides it among the atoms, and another division would give other shares.", "zero_of_the_shifts": "The blank only adds HfO₂ to HfO₂, which should shift nothing, yet its vacuum step lies 0.26 ± 0.05 V from that of the stack with no layer, for an unknown cause. So the zero of these shifts is unsure by about that much, and those from the blank were mostly more negative than the measured ones.", "threshold_shift_of_all_cells_V": {"mean": -1.157, "standard_error": 0.089, "cells": 121, "mean_from_the_stack_with_no_layer": -0.899}, "r2SCAN": {"vacuum_step_hafnia_less_silica_eV": -0.884, "slab_gap_eV": 2.582, "highest_filled_state_shares": {"Si": 0.02, "O": 0.38, "Hf": 0.01, "Ba": 0.01, "Ag": 0.58}, "lowest_empty_state_shares": {"Si": 0.02, "O": 0.41, "Hf": 0.02, "Ba": 0.06, "Ag": 0.49}, "threshold_shift_V": 0.032, "largest_force_left_eV_per_angstrom": 0.084, "dopants": {"Ag": {"effective_coordination_number": 2.52, "oxygen_bond_angstrom": 2.193, "share_of_its_oxygens_on_Si": 0.6, "share_of_its_oxygens_on_Hf": 0.4}, "Ba": {"effective_coordination_number": 5.36, "oxygen_bond_angstrom": 2.731, "share_of_its_oxygens_on_Si": 0.67, "share_of_its_oxygens_on_Hf": 0.48}}, "Si_O_Si_bridges": 43, "oxygens_on_one_Si": 10, "O_O_bonds": 0}, "structure_from_the_learned_potentials": {"cell_angstrom": [10.5, 10.5, 29.0], "elements": "Si O Si O O O O O O Si O O O O Si Si O Si O Si O O O O Si O Si Si O O Si O O Si Si Si O O O Si O Si O O O Si Si Si Si O O O O O O O O O O O Si Si O O Si O O Si O O O O O O O Hf Hf O O Hf O O O Hf O O Hf O Hf O O Hf O Hf O O Hf Hf O O Hf O O Hf O O O O Hf Hf Hf O O O O O Hf O Hf O O O O O O O O Hf Hf O O O Hf Hf Hf O O O O O O Hf Hf O O O Ba Ag Ag O Ag Ba Ba O O O Ba Ag", "tags": "00010100001101010001111001111001111101100101001000011001000111011110001111212111112121212121211111221211212122221112212222211211122122121222122211111111111111", "positions_angstrom": [[9.522, 5.212, 6.57], [1.116, 10.161, 7.78], [8.882, 2.516, 6.563], [2.157, 9.603, 11.6], [2.77, 6.05, 5.738], [7.398, 0.687, 13.16], [8.828, 3.955, 5.786], [6.67, 3.954, 9.136], [2.35, 8.626, 5.855], [1.227, 9.735, 6.191], [2.366, 7.137, 12.433], [9.344, 5.126, 13.099], [7.623, 1.512, 6.296], [3.985, 8.075, 10.332], [9.323, 7.994, 6.51], [3.454, 4.403, 9.286], [2.025, 3.406, 5.475], [4.542, 7.228, 9.021], [2.175, 1.933, 7.526], [3.097, 0.367, 11.139], [8.632, 1.123, 10.731], [0.77, 1.83, 9.687], [2.355, 1.756, 11.698], [5.944, 7.46, 8.202], [6.15, 8.318, 6.822], [4.517, 0.205, 11.802], [8.651, 4.67, 14.559], [10.321, 8.019, 9.596], [2.966, 0.419, 9.521], [8.635, 5.38, 7.938], [1.447, 2.0, 6.068], [7.735, 9.232, 10.794], [6.272, 2.126, 11.051], [8.49, 8.132, 11.867], [9.352, 4.03, 11.866], [1.433, 2.809, 10.826], [1.71, 0.561, 5.348], [4.296, 3.073, 9.639], [7.223, 7.482, 12.65], [3.375, 7.465, 6.306], [9.518, 6.581, 5.727], [7.578, 1.627, 11.896], [7.717, 8.217, 6.402], [4.389, 5.692, 9.571], [3.365, 7.484, 7.931], [2.111, 4.739, 6.451], [2.473, 8.007, 11.129], [8.258, 4.146, 8.913], [6.875, 0.624, 7.462], [3.033, 4.495, 7.747], [9.944, 7.774, 8.016], [9.565, 8.691, 12.94], [0.312, 3.303, 11.878], [5.924, 9.937, 6.914], [8.842, 2.826, 8.161], [10.086, 9.636, 9.845], [4.935, 7.755, 5.851], [0.576, 4.932, 6.95], [10.242, 9.147, 5.821], [1.361, 7.683, 9.951], [8.589, 10.253, 9.861], [5.83, 2.645, 9.591], [5.98, 1.523, 8.454], [9.339, 7.281, 10.685], [6.212, 3.896, 15.73], [8.986, 4.416, 10.348], [8.864, 5.811, 15.676], [1.67, 0.915, 8.678], [10.326, 1.927, 6.191], [8.086, 10.448, 8.307], [2.139, 4.135, 10.227], [5.09, 4.991, 16.129], [5.194, 8.827, 19.401], [3.021, 9.229, 18.278], [1.431, 4.678, 23.648], [1.475, 10.394, 17.507], [8.436, 6.124, 22.118], [8.243, 8.698, 19.044], [5.49, 9.609, 16.343], [9.984, 7.792, 19.493], [7.253, 3.754, 16.979], [1.436, 1.183, 19.923], [6.679, 2.288, 21.642], [10.193, 2.38, 19.466], [1.425, 2.235, 23.585], [7.02, 4.514, 14.427], [3.18, 3.531, 23.224], [1.48, 6.647, 19.923], [6.681, 3.538, 23.228], [10.183, 3.892, 17.922], [4.934, 9.929, 23.644], [1.419, 5.179, 18.274], [10.178, 7.53, 21.627], [3.301, 7.706, 19.508], [8.533, 1.185, 20.019], [0.449, 9.234, 18.675], [4.836, 10.381, 18.14], [3.107, 2.449, 19.492], [6.684, 10.258, 21.831], [8.437, 9.936, 23.642], [6.771, 2.268, 19.539], [3.184, 5.002, 21.832], [1.354, 3.726, 19.756], [6.76, 7.566, 19.54], [10.181, 10.257, 21.821], [5.19, 3.584, 19.358], [3.179, 2.281, 21.636], [10.148, 6.413, 18.054], [4.934, 0.872, 22.122], [10.184, 8.784, 23.21], [1.432, 0.869, 22.11], [10.173, 2.284, 21.63], [0.086, 1.472, 17.53], [3.178, 6.433, 17.967], [8.403, 6.258, 19.981], [8.432, 2.242, 23.594], [4.934, 6.12, 22.121], [6.666, 6.271, 17.958], [3.186, 8.783, 23.214], [6.694, 7.536, 21.636], [3.188, 7.529, 21.632], [3.186, 10.254, 21.824], [4.928, 4.681, 23.652], [1.333, 4.839, 16.195], [3.096, 3.899, 18.019], [1.434, 7.488, 23.58], [4.822, 1.094, 19.996], [0.44, 3.079, 16.119], [8.479, 5.119, 18.081], [8.444, 7.492, 23.593], [6.683, 5.008, 21.839], [6.486, 1.056, 18.009], [8.432, 0.876, 22.116], [1.433, 6.115, 22.114], [4.757, 5.12, 18.16], [4.927, 2.238, 23.598], [8.283, 3.638, 19.443], [4.939, 7.488, 23.591], [8.433, 4.686, 23.649], [10.183, 5.002, 21.828], [4.87, 6.328, 19.952], [6.689, 8.786, 23.22], [10.18, 3.532, 23.22], [1.435, 9.929, 23.635], [1.403, 9.531, 15.707], [8.283, 2.983, 12.429], [6.502, 7.265, 15.147], [3.559, 9.754, 15.341], [5.01, 1.326, 13.543], [9.322, 3.228, 14.98], [3.474, 2.288, 15.552], [0.33, 0.393, 13.239], [0.822, 7.048, 14.462], [5.628, 2.44, 15.358], [3.209, 1.189, 17.829], [1.492, 1.84, 15.066], [7.619, 0.811, 15.851], [5.647, 8.926, 12.225]]}, "structure_after_r2SCAN": {"cell_angstrom": [10.5, 10.5, 29.0], "elements": "Si O Si O O O O O O Si O O O O Si Si O Si O Si O O O O Si O Si Si O O Si O O Si Si Si O O O Si O Si O O O Si Si Si Si O O O O O O O O O O O Si Si O O Si O O Si O O O O O O O Hf Hf O O Hf O O O Hf O O Hf O Hf O O Hf O Hf O O Hf Hf O O Hf O O Hf O O O O Hf Hf Hf O O O O O Hf O Hf O O O O O O O O Hf Hf O O O Hf Hf Hf O O O O O O Hf Hf O O O Ba Ag Ag O Ag Ba Ba O O O Ba Ag", "tags": "00010100001101010001111001111001111101100101001000011001000111011110001111212111112121212121211111221211212122221112212222211211122122121222122211111111111111", "positions_angstrom": [[9.522, 5.212, 6.57], [1.116, 10.161, 7.78], [8.882, 2.516, 6.563], [2.144, 9.613, 11.566], [2.77, 6.05, 5.738], [7.486, 0.671, 13.092], [8.828, 3.955, 5.786], [6.67, 3.954, 9.136], [2.35, 8.626, 5.855], [1.227, 9.735, 6.191], [2.484, 7.17, 12.433], [9.242, 5.202, 12.96], [7.623, 1.512, 6.296], [3.985, 8.104, 10.299], [9.323, 7.994, 6.51], [3.455, 4.409, 9.285], [2.025, 3.406, 5.475], [4.542, 7.228, 9.021], [2.175, 1.933, 7.526], [3.087, 0.371, 11.103], [8.644, 1.1, 10.688], [0.773, 1.835, 9.686], [2.373, 1.766, 11.665], [5.944, 7.46, 8.202], [6.15, 8.318, 6.822], [4.542, 0.172, 11.658], [8.395, 4.741, 14.324], [10.335, 8.0, 9.586], [2.968, 0.413, 9.491], [8.635, 5.38, 7.938], [1.447, 2.0, 6.068], [7.718, 9.18, 10.692], [6.262, 2.095, 11.027], [8.429, 8.045, 11.752], [9.36, 4.05, 11.799], [1.442, 2.824, 10.819], [1.71, 0.561, 5.348], [4.294, 3.08, 9.628], [7.138, 7.362, 12.438], [3.375, 7.465, 6.306], [9.518, 6.581, 5.727], [7.59, 1.627, 11.839], [7.717, 8.217, 6.402], [4.382, 5.701, 9.581], [3.365, 7.484, 7.931], [2.111, 4.739, 6.451], [2.494, 8.024, 11.118], [8.258, 4.146, 8.913], [6.875, 0.624, 7.462], [3.033, 4.495, 7.747], [9.944, 7.774, 8.016], [9.463, 8.624, 12.838], [0.32, 3.329, 11.868], [5.924, 9.937, 6.914], [8.842, 2.826, 8.161], [10.104, 9.615, 9.858], [4.935, 7.755, 5.851], [0.576, 4.932, 6.95], [10.242, 9.147, 5.821], [1.368, 7.657, 9.966], [8.602, 10.228, 9.834], [5.825, 2.645, 9.584], [5.98, 1.523, 8.454], [9.325, 7.223, 10.603], [5.97, 3.898, 15.399], [9.053, 4.437, 10.282], [8.498, 5.875, 15.458], [1.67, 0.915, 8.678], [10.326, 1.927, 6.191], [8.086, 10.448, 8.307], [2.139, 4.152, 10.22], [4.792, 4.986, 15.672], [4.913, 9.061, 18.932], [2.72, 9.485, 17.845], [1.165, 4.944, 23.13], [1.228, 10.658, 17.034], [8.17, 6.389, 21.6], [7.946, 8.902, 18.38], [5.221, 9.697, 15.965], [9.706, 8.056, 18.961], [6.898, 3.884, 16.75], [1.176, 1.419, 19.419], [6.413, 2.553, 21.124], [9.911, 2.635, 19.002], [1.159, 2.5, 23.067], [6.792, 4.526, 14.106], [2.914, 3.796, 22.706], [1.217, 6.911, 19.415], [6.415, 3.803, 22.711], [9.938, 4.134, 17.487], [4.668, 10.194, 23.127], [1.16, 5.414, 17.838], [9.912, 7.796, 21.109], [3.05, 7.934, 19.005], [8.258, 1.432, 19.496], [0.111, 9.515, 18.136], [4.557, 10.618, 17.678], [2.854, 2.678, 19.004], [6.418, 10.523, 21.313], [8.171, 10.201, 23.124], [6.521, 2.57, 19.011], [2.918, 5.267, 21.315], [1.102, 3.978, 19.309], [6.475, 7.808, 19.008], [9.915, 10.522, 21.303], [4.876, 3.821, 18.94], [2.913, 2.546, 21.119], [9.918, 6.673, 17.547], [4.668, 1.137, 21.604], [9.918, 9.05, 22.693], [1.166, 1.134, 21.592], [9.907, 2.55, 21.113], [-0.238, 1.676, 17.102], [2.939, 6.667, 17.45], [8.134, 6.543, 19.462], [8.166, 2.508, 23.076], [4.668, 6.385, 21.603], [6.361, 6.484, 17.446], [2.92, 9.048, 22.697], [6.428, 7.801, 21.118], [2.922, 7.794, 21.114], [2.92, 10.519, 21.306], [4.662, 4.946, 23.135], [1.082, 5.028, 15.753], [2.813, 4.125, 17.55], [1.168, 7.753, 23.062], [4.542, 1.337, 19.497], [0.25, 3.243, 15.753], [8.228, 5.367, 17.616], [8.178, 7.757, 23.075], [6.417, 5.274, 21.321], [6.225, 1.243, 17.58], [8.166, 1.141, 21.598], [1.167, 6.38, 21.596], [4.486, 5.308, 17.689], [4.661, 2.503, 23.08], [8.067, 3.909, 19.037], [4.673, 7.754, 23.073], [8.167, 4.951, 23.131], [9.917, 5.268, 21.31], [4.614, 6.562, 19.446], [6.423, 9.051, 22.703], [9.914, 3.797, 22.702], [1.169, 10.194, 23.117], [1.142, 9.666, 15.3], [8.274, 3.005, 12.305], [6.027, 7.27, 14.79], [3.311, 9.851, 14.912], [5.041, 1.131, 13.448], [9.05, 3.313, 14.782], [3.299, 2.448, 15.045], [0.15, 0.375, 13.03], [0.67, 7.148, 14.309], [5.504, 2.402, 15.093], [2.95, 1.432, 17.332], [1.278, 1.912, 14.796], [7.682, 0.696, 15.765], [5.645, 8.886, 12.025]]}, "run_times": ["melt and quench of 2 cells with the learned potential PET-MAD, 64 runs (158 atoms): 1,926 to 5,491 s each on 4 vCPUs (AMD EPYC, Intel Xeon).", "r²SCAN relaxation, 122 runs (158 atoms): 113 to 1,238 s each on 16 vCPUs (AMD EPYC, Intel Xeon).", "HSE06 single point, 3 runs (158 atoms): 436 to 869 s each on 16 vCPUs (AMD EPYC, Intel Xeon)."]}